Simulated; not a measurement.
{"formula": "Ta3N5", "space_group": "Cmcm", "property": "the electronic and static permittivities, Born charges and optical vibrations at Γ", "method": {"name": "the dielectric response, starting from the crystal as relaxed in r²SCAN", "program": "our DFT code", "run_in": "r²SCAN", "as_run": ["Our DFT code calculated the response to a field and the vibrations at Γ by perturbation theory in r²SCAN, for the relaxed crystal. The k-mesh may be coarse for the vibrations. It wasn't refined further, since a small error in their forces would change the static permittivity by under 4%."], "by_quantity": ["birefringence: r²SCAN, of the electrons alone, at long wavelengths; in size", "refractive index: r²SCAN, of the electrons alone, at long wavelengths"], "in_general": "Perturbation theory gives the electronic permittivity and, except in most magnets, the Born charges. Where it can't take the ground state's functional, another stands in. Harmonic vibrations give the ions' part. Against measurements, r²SCAN's electronic permittivity was typically 5% off (HSE06's 2%), at worst 31% high or 66% low, and the top frequency 3%. Across 120 crystals, r²SCAN's static permittivity was typically 4% off below 20, and 21% above. Our DFT code gives the electrons' response and force constants. A repeat uses VASP. Our own scripts take slopes where runs give only forces or Berry phases, impose symmetry and sum rules, find the modes, and apply Gonze and Lee's formulas."}, "notes": ["Our DFT code calculated the response to a field and the vibrations at Γ by perturbation theory in r²SCAN, for the relaxed crystal. The k-mesh may be coarse for the vibrations. It wasn't refined further, since a small error in their forces would change the static permittivity by under 4%."], "values": {"electronic_permittivity": 9.41, "static_permittivity": 42.5, "refractive_index": 3.068, "birefringence": 0.086, "lowest_optical_vibration_at_Γ_in_cm⁻¹": 87, "highest_vibration_at_Γ_without_the_longitudinal_shift_in_cm⁻¹": 898, "highest_vibration_at_Γ_with_the_longitudinal_shift_in_cm⁻¹": 954}, "structure": {"cell": {"a": 3.873, "b": 10.26, "c": 10.296}, "sites": [["Ta", "4c", 0, 0.1968, 0.25], ["Ta", "8f", 0, 0.1334, 0.56], ["N", "4c", 0, 0.7631, 0.25], ["N", "8f", 0, 0.047, 0.1188], ["N", "8f", 0, 0.3079, 0.0741]], "relaxed_in": "r²SCAN", "starting_structure": "a measured one from the Crystallography Open Database"}, "notes_on_the_results": {"notes": ["Electronic permittivity ε∞, with the ions held: 9.56 along a, 9.61 along b and 9.08 along c, with a mean of 9.41. Well below the gap and above the vibrations, the mean gives a refractive index of 3.068, and the birefringence is 0.086.", "Born charges in e, as means over directions: Ta1 +7.45 (principal values +6.59, +7.08 and +8.68), Ta2 +6.83 (principal values +5.51, +7.10 and +7.88), N1 −4.34 (principal values −6.29, −4.08 and −2.65), N2 −4.03 (principal values −6.81, −4.22 and −1.07), N3 −4.35 (principal values −6.42, −3.60 and −3.03).", "Static permittivity, with the ions free and the cell held: 33.3 along a, 37.9 along b and 56.3 along c, with a mean of 42.5. Of the 33.1 that the ions add to the mean, 6.69 comes from the vibration at 462 cm⁻¹ (kinetic energy 94% N), 6.59 from that at 319 cm⁻¹ (91% N) and 6.39 from that at 271 cm⁻¹ (86% N and 14% Ta). The lowest vibration that adds 0.1 or more is at 89 cm⁻¹ (93% Ta), and adds 3.29. The polar vibrations' mean frequency, weighted by what each adds and taken over inverse squares, is 214 cm⁻¹.", "Optical vibrations at Γ, without the longitudinal shift, run from 87 to 898 cm⁻¹, and number 45. The lowest one's kinetic energy is 93% Ta, and the highest one's 100% N. With the field that a long polar wave brings, the highest frequency in any direction is 954 cm⁻¹."]}, "run_times": {"this_calculation": ["Our DFT code, r²SCAN DFPT Γ-point phonons, permittivity and Born charges with their ground state (16 atoms, 80 k-points, further k-points of its own for the field's response): 58 s on 16 vCPUs (Intel Xeon)."]}}